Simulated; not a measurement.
{"formula": "Sc5Bi2As2", "space_group": "Cmce", "property": "magnetic ground state among collinear orders", "method": {"name": "r²SCAN", "program": "dft", "known_error": "On metals with no moment on V to Ni or in an f shell in our tests, it told rightly whether a magnet has a net moment or is an antiferromagnet in 4 of 7, gave moments to 7 of 18 that have no magnetic order, and made weak magnets' moments several times too large. Its competing phases and elements may have used any of our builds. Put on one zero, their energies agreed within 0.13 meV per atom in nine of ten, but about one magnetic run in fifty ended in another state."}, "notes": ["The moments are spins alone, and a site's is that within a sphere whose radius is about 0.4 of its atom's shortest bond.", "A label such as Sc1 counts that element's sites, in the structure's order.", "The values with spin–orbit coupling rest on a further run, with no atom moved and the spins started along c. All the others leave it out.", "The polarisation is averaged over about 0.1 eV."], "caution": "Some of these results are doubtful; see the notes after them.", "values": {"magnetic_order": "ferromagnetic", "kind_of_order_is_decided_in_this_method": true, "net_moment_μB_per_formula_unit": 2.67, "magnetisation_T": 0.15, "site_moments_μB": {"Sc1": 0.44, "Sc2": 0.32, "Bi": -0.04, "As": -0.04}, "spin_polarisation_at_fermi_level_percent": 27, "with_spin_orbit": {"sizes_of_spin_moments_μB": {"Sc": {"from": 0.31, "to": 0.44}}, "net_spin_moment_μB_per_formula_unit": 2.63}, "without_it_on_the_same_k_points": {"sizes_of_spin_moments_μB": {"Sc": {"from": 0.31, "to": 0.44}}, "net_spin_moment_μB_per_formula_unit": 2.6}, "list_of_orders": [{"order": "parallel spins", "energy_meV_per_magnetic_atom": 0}, {"order": "no moments", "energy_meV_per_magnetic_atom": 13.5}]}, "structure": {"cell": {"a": 14.328, "b": 7.566, "c": 7.567}, "sites": [["Sc", "4a", 0, 0, 0], ["Sc", "16g", 0.1204, 0.1506, 0.3448], ["Bi", "8d", 0.2043, 0, 0], ["As", "8f", 0, 0.1502, 0.6464]], "relaxed_in": "r²SCAN", "starting_structure": "a calculated one from the Alexandria database"}, "ground_state": {"method": "r²SCAN", "program": "dft", "energy_above_hull_meV_per_atom": 59}, "notes_on_the_results": {"notes": ["By their coarse meshes of k-points, the list's energies can be several meV off.", "DFT often gives a metal weak moments that the real one lacks, so this one's may not be real.", "This is the lowest state found from 15 collinear starts. The list's distances and energies, per Sc, are from rougher runs with fewer k-points, on the structure relaxed from parallel spins. With the two compared states relaxed and with the full k-points, the best other state lies 11.0 meV per Sc higher.", "It isn't a half-metal: the minority spin has a gap of 0.26 eV, but the Fermi level lies 0.14 eV above it."]}}